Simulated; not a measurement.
{"formula": "ErTi2Ga4", "space_group": "I4/mmm", "property": "core-level shift in X-ray photoemission", "of": {"line": "Ga 2p", "reference": "gallium, in space group 64"}, "method": {"name": "r²SCAN without spin–orbit coupling, with a core electron lifted to the Fermi level on one atom in a supercell of 28 atoms, and the valence electrons relaxed (ΔSCF). Our own script subtracts the reference crystal's result", "program": "VASP 6.6.1", "known_error": "Our only tests on magnets were ten lines of Fe, Co, Ni, NiO, Co₃Sn₂S₂, CuBi₂O₄ and VN (to which r²SCAN gives moments), of which divalent Cu's lay 1.5 eV below the measured one, and the others from 0.7 below to 0.4 above, while in ionic oxides without moments most lines were about 1 eV too high."}, "notes": ["A positive shift is a higher binding energy than the reference's. The initial-state part is from the level's depth in the ground state, and the screening part is positive where the hole is screened less well than in the reference. Satellites, vibrations and surfaces are left out.", "The level's depth is from the crystal's own cell, and the screening part from two runs of the supercell with the same settings, with the hole and without. There the hole's atom is a species of its own, and the others may have softer PAW files.", "The reference was calculated at its measured structure.", "The remaining notes are on the crystal's structure and ground state.", "Er is calculated as trivalent, with its 4f electrons held in the core, so their moment and levels are left out. Its PAW file is pslibrary's, regenerated with an added f projector that was set by agreement with VASP.", "r²SCAN can give a metal moments that are too large, or that the real one lacks, and can choose the wrong order."], "caution": "Some of these results are doubtful; see the notes after them.", "values": {"binding_energy_shift_eV": null, "counted_from": "the Fermi level", "reference_counted_from": "the Fermi level"}, "structure": {"cell": {"a": 6.647, "c": 5.529}, "sites": [["Er", "2a", 0, 0, 0], ["Ti", "4d", 0, 0.5, 0.25], ["Ga", "8h", 0.305, 0.305, 0]], "relaxed_in": "r²SCAN", "starting_structure": "a measured one from the Crystallography Open Database"}, "ground_state": {"method": "r²SCAN", "program": "our DFT code", "energy_above_hull_meV_per_atom": 7, "magnetic_order_without_4f_moments": "antiferromagnetic"}, "notes_on_the_results": {"notes": ["Without any hole, VASP's electrons ended with other moments, and so not in the crystal's own state. These numbers are that other state's, and aren't counted as this crystal's values.", "These are the figures that aren't counted. Ga: 1115.99 eV, which is 0.41 lower than in gallium: −0.39 from the level's depth in the ground state, and −0.02 from the screening of the hole.", "The spins were started in the crystal's antiferromagnetic order. The reference, gallium, is calculated with no moments allowed, so any shift includes what the moments themselves do."]}, "run_times": {"this_property": ["VASP, r²SCAN ground state with its core levels, 2 runs: 2.0 min (4 atoms, 2,700 k-points) and 20 min (14 atoms, 360 k-points, spin-polarised) on 16 vCPUs (AMD EPYC).", "VASP, r²SCAN ΔSCF core-level binding energy from a ground state and a core-hole run, 2 runs: 2.7 min (32 atoms, 36 k-points) and 40 min (28 atoms, 75 k-points, spin-polarised) on 16 vCPUs.", "Together these used 17 vCPU-hours.", "Its runs, timed or not, include those on its reference."]}}